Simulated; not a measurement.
{"formula": "In4SbAs3", "space_group": "P-43m", "property": "core-level binding energy in X-ray photoemission", "of": {"line": "Sb 3d5/2"}, "method": {"name": "HSE06 without the valence electrons' spin–orbit coupling, with a core electron taken out of one atom in a supercell of 32 atoms, and the valence electrons relaxed (ΔSCF)", "program": "The DFT code for the core holes in HSE06, with its own PAW data, and the DFT code for the rest", "known_error": "In our tests without moments, this calculation in HSE06 put 15 measured lines of elements past Ti too low by 0.4 to 2.8 eV, so only differences between one element's crystals should be set against measurements. None of those tests took the electron out of a crystal that is treated as having no gap, as is done here."}, "notes": ["The energies are the calculation's own, with no measured line to set their scale. In the supercell, the DFT code's search for a lower state of the electrons was off. Satellites, vibrations and surfaces are left out."], "caution": "The crystal's structure or ground state is in some doubt; see the notes after the results.", "structure": {"cell": {"a": 6.195}, "sites": [["In", "4e", 0.2582, 0.2582, 0.2582], ["Sb", "1a", 0, 0, 0], ["As", "3c", 0, 0.5, 0.5]], "relaxed_in": "r²SCAN+rVV10", "starting_structure": "an ordered model of a disordered alloy, made by putting other elements into a structure from the Materials Project or the Crystallography Open Database and relaxing it with the learned potential PET-OMat"}, "values": {"binding_energy_from_the_fermi_level_eV": 524.53, "counted_from": "the Fermi level"}, "ground_state": {"method": "r²SCAN+rVV10", "program": "dft", "energy_above_hull_meV_per_atom": 18, "magnetic_order": "none"}, "notes_on_the_results": {"notes": ["The same calculation in plain r²SCAN gives 527.19 eV. Part of that difference is the core's own, and alike in all of the element's crystals.", "In rigid bands the hole's electron would lie 1.28 eV above the Fermi level on average, so it was taken out of the supercell. The charged supercell's potential is aligned by the far atoms, with no other correction for its images. The crystal may not screen that charge fully, which would leave the energy a little too low. We haven't tested the supercell's size in HSE06. In HSE06 its levels on this calculation's k-points leave a gap of 0.2 eV. The Fermi level's place within it is set by the smearing, so an energy that is counted from it is uncertain by up to that much.", "With the hole, the DFT code held the valence electrons' net moment at zero.", "The DFT code warns that the energy may depend on the supercell's size.", "The remaining notes are on the crystal's structure and ground state.", "The ground state's bands, in r²SCAN+rVV10, touch or overlap only slightly, and that functional can close a real gap."]}, "run_times": {"this_property": ["HSE06 single point (8 atoms, 108 k-points): 33 s on 16 vCPUs (AMD EPYC).", "r²SCAN+rVV10 single point (8 atoms, 108 k-points): 8 s on 4 vCPUs (AMD EPYC).", "r²SCAN single point (8 atoms, 108 k-points): 9 s on 4 vCPUs (AMD EPYC).", "HSE06 ΔSCF core-level binding energy from a ground state and a spin-polarised core-hole run (32 atoms, 3×3×3 k-mesh): 2.3 min on 32 vCPUs (Intel Xeon).", "r²SCAN ΔSCF core-level binding energy from a ground state and a spin-polarised core-hole run (32 atoms, 3×3×3 k-mesh): 1.9 min on 16 vCPUs (Intel Xeon).", "Together these used 1.9 vCPU-hours."]}}